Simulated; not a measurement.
{"property": "core-level binding energies and their shifts (XPS)", "surface": "bare Ni(111)", "species": "What this step leaves on the surface.", "step": "Dissociative adsorption, on bare Ni(111): CoCp(CO)₂ dissociates at its bond to CO", "equation": "CoCp(CO)₂ → Co(C₅H₅)(CO)* + CO*", "notation": "A star marks what is bound to the surface. Cp is cyclopentadienyl and CO is carbonyl.", "molecules": ["CoCp(CO)₂, dicarbonyl(cyclopentadienyl)cobalt"], "structure_from": "r²SCAN+rVV10 in our DFT code relaxed it, after a search with a learned potential. In that functional the step's energy is -3.39 eV, where a negative one is downhill. That doesn't show that the step occurs, and the product may have lower forms.", "series": ["Core levels after a step on several surfaces: CoCp(CO)₂ dissociates at its bond to CO, changing the surface"], "slab": "The slab was cut from the bulk crystal, with 4 atomic layers. The lowest 2 are held at the bulk's places. Here its cell has 64 Ni, Co, 7 C, 5 H and 2 O in all, on 0.83 nm², which makes 1.20 of the added species per nm².", "definition": "A binding energy is the energy that takes one electron out of that atom's core shell, with the other electrons relaxed and the nuclei held, as in the main line of an X-ray photoelectron spectrum (XPS). It counts from the Fermi level. For a shift from a gas, the clean face's work function is added. A shift is this line less the other, so that a positive one is a higher binding energy. Its initial-state part is the change in the depth of the shell's Kohn–Sham level without a hole, and its final-state part is the rest, which is negative where the hole is better screened. Satellites, multiplets and vibrations are left out.", "method": "Plane-wave PAW DFT in VASP 6.6.1, in r²SCAN, RPBE and PBEsol, all on that one structure, with a cutoff of 450 eV, real-space projectors, Gaussian smearing of 0.15 eV, a shifted 3×3 mesh, and the Coulomb kernel cut off across the vacuum. The PAW files are Ni, Co, C, H and O. Each energy is the difference of two self-consistent total energies, with and without the hole (ΔSCF). The hole is spherical and has no spin, and the rest of the core is frozen. The runs are spin-polarised, with a free moment. The electron goes to the Fermi level. Our own classical correction, for a charge and its mirror image with the calculated dipole, takes out the repulsion of the hole's periodic images. Charges are Bader's, from critic2, and count the hole's own. They're only a rough guide to a shift, since a hole makes its atom's basin swell, and the border between two atoms of one element moves easily. So a species' gain of Bader electrons overstates what the hole draws from the slab, most of all where its atom is bonded to the surface. A bond here is a distance within about 0.4 Å of the sum of two covalent radii.", "scale": "The calculation gives only differences, so each functional is made to match one measured line of each element, which no shift depends on: Co 2p3/2 at 778.06 eV from the Fermi level in CoTe₂ (as given by Shelke et al., 2025); O 1s at 539.9 eV in H2O gas (as given by Ozaki et al., 2016); C 1s at 290.84 eV in CH4 gas (as given by Wang and Chong, 2025); Ni 2p3/2 at 852.8 eV from the Fermi level in NiAl (as given by Hsu et al., 1988).", "known_errors": "Our lab check was on faces of metals, clean and with atoms or small molecules. r²SCAN missed 19 measured shifts of the substrate's own top atoms by 0.07 eV on average, or 20% of their mean size (RPBE by 0.06 eV and PBEsol by 0.06 eV), and by 0.1 at most, and had the right sign in 15 of the 15 of 0.2 eV or more. It missed 34 binding energies by 0.20 eV on average, or 0.05% (RPBE by 0.26 eV and PBEsol by 0.27 eV), and by 0.7 at most. In a change of those from one species or surface to another it missed by 0.29 eV, or 23% of the changes' mean size. That met our own marks. It had no case like this one, with such a species on this sort of substrate, so these values' errors may be larger. A transition metal's own line in a compound is less sure: r²SCAN missed 6 measured shifts of Ti, Cr, Fe and Co between gases by 0.45 eV on average, or 18% (HSE06 by 0.30 eV). The scale of Co and Ni is set in a metallic crystal, and carries over to other materials less well. On such scales r²SCAN's binding energies of gases were off from measurements by -0.1 to +0.1 eV for Sn, -1.2 to -0.3 eV for Ti, -1.1 to -0.3 eV for Cr, +0.3 to +0.4 eV for Fe and +0.2 to +0.9 eV for Co (at most 0.3%), and no other element was tested. A distance between such a line and another element's has that error too, and shifts between like compounds should be surer. On the molecules by which we chose the PAW files, r²SCAN's shifts differed on average from those of all-electron PySCF, whose whole core relaxes, by 0.04 eV for Co (5%; 2 molecules; 0.17 eV in the final-state part alone), 0.03 eV for O (2%; 8 molecules; 0.05 eV in the final-state part alone), 0.05 eV for C (1%; 10 molecules; 0.03 eV in the final-state part alone) and 0.08 eV for Ni (8%; 3 molecules; 0.23 eV in the final-state part alone). In tests on Al, Cu or Ru, a line moved by 0.02 eV on average and 0.07 at most with the holes twice as far apart, at the same coverage (6 holes, in PBEsol); by 0.01 eV on average and 0.02 at most with a finer k-mesh (6 holes, in PBEsol); by 0.04 eV on average and 0.14 at most with a cutoff of 600 eV and exact projectors (6 holes, in r²SCAN). At the top of a tall species the holes' distance moved one by 0.11 eV. No thicker slab of a metal was tested. No shift of a surface species from a free molecule was checked against measurements, and such a one also has the error of the face's vacuum level. The lines are for this coverage, and include the field of the species in the other cells. In three PBEsol tests outside metals, a quarter of the coverage moved a line by 0.14 to 0.37 eV, or 14 to 27% of the species' change to the vacuum level. A line also depends on its structure: bonds 0.02 Å shorter moved one molecule's Hf 4f by 0.22 eV.", "substrate": {"about": "Its own lines are of a hole in a supercell of 27 atoms of the bulk crystal, at the slab's calculated lattice. The scales' crystals have lattices of their own, so even a pure metal's line can differ a little from the one that sets its scale.", "binding_energy_eV": {"Ni 2p3/2": {"r²SCAN": 852.14, "RPBE": 852.08, "PBEsol": 852.1}}, "clean_face's_work_function_eV": {"r²SCAN": 4.94, "RPBE": 4.91, "PBEsol": 5.32}, "work_function_with_the_species_in_r²SCAN_eV": 4.56}, "lines": [{"line": "Co 2p3/2", "atom": "Co1", "which_is": "Co in C6H5CoO, bonded to 6 C, and to 2 Ni of the surface", "atoms_like_it_with_itself": 1, "bond_lengths_ang": {"C": [1.79, 2.07, 2.08, 2.09, 2.1, 2.1], "surface Ni": [2.27, 2.46]}, "height_over_the_clean_face's_outermost_heavy_atom_ang": 2.0, "doubt": "The atom has a moment, so its measured line is split by the hole's spin, and this is only about the mean of those parts.", "binding_energy_eV": {"r²SCAN": 778.6, "RPBE": 778.6, "PBEsol": 778.62}, "shifts": [{"from": "free CoCp(CO)2's Co bonded to 7 C", "eV": {"r²SCAN": -2.94, "RPBE": -2.83, "PBEsol": -2.49}, "initial-state_part_in_r²SCAN_eV": 0.26, "final-state_part_in_r²SCAN_eV": -3.2}], "in_r²SCAN": {"bader_charge_without_and_with_the_hole_e": [0.51, 0.36], "species'_gain_of_bader_electrons_with_the_hole": 1.03, "moment_without_and_with_the_hole_muB": [0.65, 0.22], "correction_for_the_hole's_images_already_included_eV": 0.0}}, {"line": "O 1s", "atom": "O2", "which_is": "O in C6H5CoO, bonded to C, and to Ni of the surface", "atoms_like_it_with_itself": 1, "bond_lengths_ang": {"C": [1.23], "surface Ni": [2.03]}, "height_over_the_clean_face's_outermost_heavy_atom_ang": 2.0, "binding_energy_eV": {"r²SCAN": 530.84, "RPBE": 530.84, "PBEsol": 530.96}, "shifts": [{"from": "free CoCp(CO)2's O bonded to C", "eV": {"r²SCAN": -3.24, "RPBE": -3.12, "PBEsol": -2.8}, "initial-state_part_in_r²SCAN_eV": 0.0, "final-state_part_in_r²SCAN_eV": -3.24}], "in_r²SCAN": {"bader_charge_without_and_with_the_hole_e": [-1.14, -0.76], "species'_gain_of_bader_electrons_with_the_hole": 0.86, "correction_for_the_hole's_images_already_included_eV": 0.0}}, {"line": "C 1s", "atom": "C3", "which_is": "C in CO, bonded to O, and to 3 Ni of the surface", "atoms_like_it_with_itself": 1, "bond_lengths_ang": {"O": [1.18], "surface Ni": [1.92, 1.92, 1.94]}, "height_over_the_clean_face's_outermost_heavy_atom_ang": 1.4, "binding_energy_eV": {"r²SCAN": 285.27, "RPBE": 285.23, "PBEsol": 285.44}, "shifts": [{"from": "free CoCp(CO)2's C bonded to O and Co", "eV": {"r²SCAN": -2.62, "RPBE": -2.41, "PBEsol": -2.1}, "initial-state_part_in_r²SCAN_eV": 0.45, "final-state_part_in_r²SCAN_eV": -3.07}], "in_r²SCAN": {"bader_charge_without_and_with_the_hole_e": [0.67, -0.02], "species'_gain_of_bader_electrons_with_the_hole": 1.15, "correction_for_the_hole's_images_already_included_eV": 0.0}}, {"line": "C 1s", "atom": "C4", "which_is": "C in C6H5CoO, bonded to O and Co, and to 3 Ni of the surface", "atoms_like_it_with_itself": 1, "bond_lengths_ang": {"O": [1.23], "Co": [1.79], "surface Ni": [1.98, 2.0, 2.17]}, "height_over_the_clean_face's_outermost_heavy_atom_ang": 1.5, "binding_energy_eV": {"r²SCAN": 285.2, "RPBE": 285.2, "PBEsol": 285.41}, "shifts": [{"from": "free CoCp(CO)2's C bonded to O and Co", "eV": {"r²SCAN": -2.69, "RPBE": -2.44, "PBEsol": -2.14}, "initial-state_part_in_r²SCAN_eV": 0.54, "final-state_part_in_r²SCAN_eV": -3.23}], "in_r²SCAN": {"bader_charge_without_and_with_the_hole_e": [0.49, -0.21], "species'_gain_of_bader_electrons_with_the_hole": 1.07, "correction_for_the_hole's_images_already_included_eV": 0.0}}, {"line": "O 1s", "atom": "O5", "which_is": "O in CO, bonded to C", "atoms_like_it_with_itself": 1, "bond_lengths_ang": {"C": [1.18]}, "height_over_the_clean_face's_outermost_heavy_atom_ang": 2.6, "binding_energy_eV": {"r²SCAN": 530.77, "RPBE": 530.76, "PBEsol": 530.87}, "shifts": [{"from": "free CoCp(CO)2's O bonded to C", "eV": {"r²SCAN": -3.32, "RPBE": -3.2, "PBEsol": -2.89}, "initial-state_part_in_r²SCAN_eV": -0.14, "final-state_part_in_r²SCAN_eV": -3.18}], "in_r²SCAN": {"bader_charge_without_and_with_the_hole_e": [-1.11, -0.73], "species'_gain_of_bader_electrons_with_the_hole": 0.94, "correction_for_the_hole's_images_already_included_eV": 0.0}}, {"line": "C 1s", "atom": "C6", "which_is": "C in C6H5CoO, bonded to H, 2 C and Co", "atoms_like_it_with_itself": 5, "bond_lengths_ang": {"H": [1.08], "C": [1.42, 1.43], "Co": [2.1]}, "height_over_the_clean_face's_outermost_heavy_atom_ang": 3.1, "binding_energy_eV": {"r²SCAN": 284.01, "RPBE": 284.04, "PBEsol": 284.11}, "shifts": [{"from": "free CoCp(CO)2's C bonded to H, 2 C and Co", "eV": {"r²SCAN": -1.96, "RPBE": -1.85, "PBEsol": -1.58}, "initial-state_part_in_r²SCAN_eV": 0.38, "final-state_part_in_r²SCAN_eV": -2.34}], "in_r²SCAN": {"bader_charge_without_and_with_the_hole_e": [-0.08, -1.25], "species'_gain_of_bader_electrons_with_the_hole": 0.77, "range_of_the_like_atoms'_initial-state_shifts_from_this_one_eV": [-0.09, 0.06], "correction_for_the_hole's_images_already_included_eV": -0.03}}, {"line": "Ni 2p3/2", "atom": "Ni7", "which_is": "surface Ni bonded to 9 Ni, and to O and C of the species", "atoms_like_it_with_itself": 1, "bond_lengths_ang": {"Ni": "2.42 to 2.52", "species O": [2.03], "species C": [2.17]}, "height_over_the_clean_face's_outermost_heavy_atom_ang": 0.1, "doubt": "The atom has a moment, so its measured line is split by the hole's spin, and this is only about the mean of those parts.", "binding_energy_eV": {"r²SCAN": 852.06, "RPBE": 851.96, "PBEsol": 851.99}, "shifts": [{"from": "the substrate's own line", "eV": {"r²SCAN": -0.08, "RPBE": -0.11, "PBEsol": -0.12}, "initial-state_part_in_r²SCAN_eV": -0.11, "final-state_part_in_r²SCAN_eV": 0.03}], "in_r²SCAN": {"bader_charge_without_and_with_the_hole_e": [0.2, 0.31], "moment_without_and_with_the_hole_muB": [0.73, -0.04], "correction_for_the_hole's_images_already_included_eV": 0.0}}, {"line": "Ni 2p3/2", "atom": "Ni8", "which_is": "surface Ni bonded to 9 Ni, and to C and Co of the species", "atoms_like_it_with_itself": 1, "bond_lengths_ang": {"Ni": "2.42 to 2.52", "species C": [2.0], "species Co": [2.46]}, "height_over_the_clean_face's_outermost_heavy_atom_ang": 0.1, "doubt": "The atom has a moment, so its measured line is split by the hole's spin, and this is only about the mean of those parts.", "binding_energy_eV": {"r²SCAN": 852.21, "RPBE": 852.17, "PBEsol": 852.19}, "shifts": [{"from": "the substrate's own line", "eV": {"r²SCAN": 0.06, "RPBE": 0.1, "PBEsol": 0.09}, "initial-state_part_in_r²SCAN_eV": -0.29, "final-state_part_in_r²SCAN_eV": 0.35}], "in_r²SCAN": {"bader_charge_without_and_with_the_hole_e": [0.04, 0.21], "moment_without_and_with_the_hole_muB": [0.49, -0.03], "correction_for_the_hole's_images_already_included_eV": 0.0}}, {"line": "Ni 2p3/2", "atom": "Ni9", "which_is": "surface Ni bonded to 9 Ni, and to C of the species", "atoms_like_it_with_itself": 4, "bond_lengths_ang": {"Ni": "2.43 to 2.51", "species C": [1.94]}, "height_over_the_clean_face's_outermost_heavy_atom_ang": 0.1, "doubt": "The atom has a moment, so its measured line is split by the hole's spin, and this is only about the mean of those parts.", "binding_energy_eV": {"r²SCAN": 852.16, "RPBE": 852.12, "PBEsol": 852.15}, "shifts": [{"from": "the substrate's own line", "eV": {"r²SCAN": 0.02, "RPBE": 0.05, "PBEsol": 0.04}, "initial-state_part_in_r²SCAN_eV": -0.42, "final-state_part_in_r²SCAN_eV": 0.44}], "in_r²SCAN": {"bader_charge_without_and_with_the_hole_e": [0.1, 0.26], "moment_without_and_with_the_hole_muB": [0.41, -0.04], "range_of_the_like_atoms'_initial-state_shifts_from_this_one_eV": [0.0, 0.09], "correction_for_the_hole's_images_already_included_eV": 0.0}}, {"line": "Ni 2p3/2", "atom": "Ni10", "which_is": "surface Ni bonded to 9 Ni, and to Co of the species", "atoms_like_it_with_itself": 1, "bond_lengths_ang": {"Ni": "2.39 to 2.51", "species Co": [2.27]}, "height_over_the_clean_face's_outermost_heavy_atom_ang": -0.1, "doubt": "The atom has a moment, so its measured line is split by the hole's spin, and this is only about the mean of those parts.", "binding_energy_eV": {"r²SCAN": 852.18, "RPBE": 852.08, "PBEsol": 852.1}, "shifts": [{"from": "the substrate's own line", "eV": {"r²SCAN": 0.04, "RPBE": 0.01, "PBEsol": 0.0}, "initial-state_part_in_r²SCAN_eV": -0.08, "final-state_part_in_r²SCAN_eV": 0.12}], "in_r²SCAN": {"bader_charge_without_and_with_the_hole_e": [-0.09, 0.07], "moment_without_and_with_the_hole_muB": [0.73, -0.01], "correction_for_the_hole's_images_already_included_eV": 0.0}}], "agreement_of_the_functionals": {"shifts_whose_sign_they_agree_on": 6, "shifts_whose_sign_they_disagree_on": 0, "other_shifts_within_0.1_eV_of_zero_in_one_or_more": 4, "their_mean_span": "0.29 eV, or 17% of the shifts' mean size"}, "clean_face's_top_atoms'_binding_energies_in_r²SCAN_eV": ["Ni bonded to 9 Ni, 0.0 Å deep: 851.83", "Ni bonded to 12 Ni, 2.0 Å deep: 852.06"], "structure": {"about": "In Å, with z along the outward normal. The atoms with lines are numbered, and the rest of the species and the slab's nearest atoms follow.", "cell_ang": [[9.801, 0.0, 0.0], [-4.901, 8.488, 0.0], [0.0, 0.0, 21.0]], "atoms": ["Co1 0.00 0.00 0.00", "O2 -0.12 -2.87 0.08", "C3 -3.83 1.70 -0.58", "C4 -0.11 -1.74 -0.42", "O5 -3.85 1.72 0.60", "C6 -0.55 1.67 1.15", "Ni7 -0.12 -3.33 -1.90", "Ni8 1.11 -1.13 -1.88", "Ni9 -2.57 0.98 -1.87", "Ni10 -0.13 1.04 -2.02", "C 0.01 -0.38 2.03", "C 1.22 0.28 1.67", "C 0.88 1.55 1.12", "C -1.08 0.48 1.71", "H -0.06 -1.37 2.44", "H 2.22 -0.12 1.76", "H 1.57 2.29 0.76", "H -1.12 2.52 0.81", "H -2.13 0.26 1.84", "Ni -3.79 3.08 -1.92", "Ni -5.02 0.97 -1.90", "Ni -1.33 -1.12 -1.86", "Ni -1.37 1.68 -3.95", "Ni 1.11 1.69 -3.96", "Ni -1.33 3.13 -1.98", "Ni 1.10 3.12 -1.97", "Ni 2.31 0.97 -1.93", "Ni -0.12 -4.68 -3.92", "Ni -0.12 -0.43 -3.94", "Ni -1.38 -5.40 -1.97", "Ni 3.56 -1.15 -1.96", "Ni 2.32 -0.44 -3.93", "Ni 2.36 -3.27 -1.97", "Ni -2.60 -3.27 -1.97", "Ni -3.79 -1.17 -1.96", "Ni -1.34 -2.54 -3.92", "Ni -2.56 -0.43 -3.92", "Ni 1.10 -2.55 -3.93", "Ni -3.79 1.68 -3.95", "Ni -0.13 3.81 -3.95", "Ni 2.31 -4.68 -3.95", "Ni -2.56 -4.68 -3.95", "Ni 3.55 -2.55 -3.94"]}, "run_times": ["the ground state of a slab in VASP, in PBEsol and then RPBE and then r²SCAN (79 atoms): 6,399 s on 16 vCPUs (AMD EPYC).", "a core hole of a slab in VASP, in PBEsol and then RPBE and then r²SCAN, 10 runs (79 atoms): 4,155 to 6,483 s each on 16 vCPUs (AMD EPYC, Intel Xeon)."]}